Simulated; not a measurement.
{"formula": "Ni2Si", "space_group": "Pnma", "property": "core-level shift in X-ray photoemission", "of": {"line": "Ni 2p", "reference": "NiAl, in space group 221"}, "method": {"name": "r²SCAN without spin–orbit coupling, with a core electron lifted to the Fermi level on one atom in a supercell of 48 atoms, and the valence electrons relaxed (ΔSCF). Our own script subtracts the reference crystal's result", "program": "VASP 6.6.1", "known_error": "In our tests on 43 lines of metals it missed the measured shifts by 0.3 eV on average, and Pd's and Pt's in intermetallics were about 0.6 too high."}, "notes": ["The sites of Ni are numbered as the structure lists them, and a value without a site is the mean over its atoms.", "A positive shift is a higher binding energy than the reference's. The initial-state part is from the level's depth in the ground state, and the screening part is positive where the hole is screened less well than in the reference. Satellites, vibrations and surfaces are left out.", "The level's depth is from the crystal's own cell, and the screening part from two runs of the supercell with the same settings, with the hole and without. There the hole's atom is a species of its own, and the others may have softer PAW files.", "The reference was calculated at its measured structure."], "structure": {"cell": {"a": 4.935, "b": 3.698, "c": 7.006}, "sites": [["Ni", "4c", 0.042, 0.25, 0.2058], ["Ni", "4c", 0.1707, 0.25, 0.56], ["Si", "4c", 0.2102, 0.25, 0.8857]], "relaxed_in": "r²SCAN", "starting_structure": "a measured one from the Crystallography Open Database"}, "values": {"binding_energy_from_the_fermi_level_eV": 852.95, "binding_energy_shift_eV": 0.15, "initial_state_part_eV": 0.21, "screening_part_eV": -0.06, "binding_energy_from_the_fermi_level_by_site_eV": {"Ni1": 852.84, "Ni2": 853.06}, "binding_energy_shift_by_site_eV": {"Ni1": 0.04, "Ni2": 0.26}, "initial_state_part_by_site_eV": {"Ni1": 0.12, "Ni2": 0.3}, "screening_part_by_site_eV": {"Ni1": -0.08, "Ni2": -0.04}, "counted_from": "the Fermi level", "reference_counted_from": "the Fermi level"}, "ground_state": {"method": "r²SCAN", "program": "our DFT code", "energy_above_hull_meV_per_atom": 0, "magnetic_order": "none"}, "run_times": {"this_property": ["VASP, r²SCAN ground state with its core levels, 2 runs: 33 s (2 atoms, 8,788 k-points) and 3.1 min (12 atoms, 700 k-points) on 16 vCPUs.", "VASP, r²SCAN ΔSCF core-level binding energy from a ground state and a core-hole run, 3 runs: from 3.7 min (32 atoms, 4×4×4 k-mesh) to 11 min (48 atoms, 45 k-points) on 16 vCPUs (AMD EPYC), summing to 26 min.", "Together these used 8.0 vCPU-hours.", "Its runs, timed or not, include those on its reference."]}}